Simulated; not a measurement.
{"formula": "GaZrSbO6", "space_group": "P4_2nm", "property": "Mössbauer parameters", "of": {"nucleus": "121Sb"}, "method": {"name": "r²SCAN", "program": "dft", "known_error": "In our tests its isomer shifts missed 16 measured ones by 0.5 mm/s on average, and its quadrupole couplings missed 83 measured ones of various elements, three of them Sb's, by 10% in the median."}, "notes": ["The parameters are for atoms at rest. Velocities are for the γ ray of 37.13 keV. The coupling is eQVzz, for the ground level's tabulated quadrupole moment Q of −543 mb (Stone, IAEA, INDC(NDS)-0833, 2021).", "The isomer shift is against InSb, from the density at the nucleus by a straight line that is fitted to the measured shifts of 16 sites. In our tests that line put InSb itself at +0.47 mm/s, and not at zero. How well it ranks similar crystals hasn't been tested.", "Spin–orbit coupling is left out, which can move the gradients at and beside Sb. In our tests it moved some heavy elements' by next to nothing, and Bi's in Bi₂Se₃ by over half.", "The remaining notes are on the crystal's structure and ground state.", "The gap in r²SCAN is typically 20 to 30% too narrow, by our tests."], "structure": {"cell": {"a": 4.706, "c": 9.338}, "sites": [["Ga", "2a", 0, 0, 0], ["Zr", "2a", 0, 0, 0.3316], ["Sb", "2a", 0, 0, 0.6668], ["O", "4c", 0.1866, 0.1866, 0.8327], ["O", "4c", 0.1992, 0.1992, 0.5075], ["O", "4c", 0.2007, 0.2007, 0.161]], "relaxed_in": "r²SCAN", "starting_structure": "a calculated one from the Alexandria database"}, "values": {"sites": {"Sb": {"isomer_shift_mm_per_s": 8.36, "quadrupole_coupling_mm_per_s": 1.87, "Vzz_1e21_V_per_m2": -4.27, "asymmetry": 0.12, "Vzz_axis": "along c"}}}, "ground_state": {"method": "r²SCAN", "program": "dft", "energy_above_hull_meV_per_atom": 49, "magnetic_order": "none"}, "notes_on_the_results": {"notes": ["By Löwdin's projections, Sb's valence shell holds 0.97 s and 1.74 p electrons, of which the p orbital along the axis of Vzz holds 0.58 electrons, and the two across it 0.58 each on average. These counts move charge from anions to cations, so they compare only between sites with like neighbours, and to about 0.03 electron. In our tests an imbalance of under 0.2 electron followed the gradient poorly. In a few test crystals an s electron was worth about −19 mm/s of shift, and a p electron +1."]}, "run_times": {"this_property": ["r²SCAN single point with electric field gradients (18 atoms, 192 k-points): 26 s on 4 vCPUs (AMD EPYC).", "r²SCAN single point (18 atoms, 192 k-points): 32 s on 4 vCPUs (AMD EPYC).", "Together these used 3.9 vCPU-minutes."]}}